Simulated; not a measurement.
{"formula": "Rb2CO3", "space_group": "Pnma", "property": "electric field gradients and quadrupole couplings", "method": {"name": "r²SCAN", "program": "dft", "known_error": "In our tests on 74 crystals, 83 quadrupole couplings of various elements lay typically 10% from the measured ones, and within 25% four times in five, though small ones can be far off."}, "notes": ["The gradients are for atoms at rest. Vzz is the tensor's principal value of largest size. A coupling is the size of eQVzz/h, for the isotope's tabulated quadrupole moment Q (Stone, IAEA, INDC(NDS)-0833, 2021). A site's number counts its element's sites in the structure's order.", "The remaining notes are on the crystal's structure and ground state.", "The gap in r²SCAN is typically 20 to 30% too narrow, by our tests."], "caution": "Some of these results are doubtful; see the notes after them.", "values": {"sites": {"Rb1": {"Vzz_1e21_V_per_m2": -2.97, "asymmetry": 0.32, "Vzz_axis": "along a", "isotope": "87Rb", "quadrupole_coupling_size_MHz": 9.58, "highest_NQR_line_MHz": 4.87}, "Rb2": {"Vzz_1e21_V_per_m2": 8.31, "asymmetry": 0.07, "Vzz_axis": "towards a neighbouring C", "isotope": "87Rb", "quadrupole_coupling_size_MHz": 26.8, "highest_NQR_line_MHz": 13.4}, "C": {"Vzz_1e21_V_per_m2": 3.09, "asymmetry": 0.03}, "O1": {"Vzz_1e21_V_per_m2": 12.1, "asymmetry": 0.99, "isotope": "17O", "quadrupole_coupling_size_MHz": 7.5, "highest_NQR_line_MHz": 1.99}, "O2": {"Vzz_1e21_V_per_m2": -12.4, "asymmetry": 0.91, "isotope": "17O", "quadrupole_coupling_size_MHz": 7.67, "highest_NQR_line_MHz": 2.06}}}, "structure": {"cell": {"a": 7.484, "b": 5.952, "c": 9.98}, "sites": [["Rb", "4c", 0.0329, 0.25, 0.2265], ["Rb", "4c", 0.1841, 0.25, 0.5823], ["C", "4c", 0.2568, 0.25, 0.9176], ["O", "4c", 0.3221, 0.25, 0.0379], ["O", "8d", 0.2258, 0.0618, 0.8575]], "relaxed_in": "r²SCAN", "starting_structure": "a calculated one from the Materials Project"}, "ground_state": {"method": "r²SCAN", "program": "dft", "energy_above_hull_meV_per_atom": 0, "magnetic_order": "none"}, "notes_on_the_results": {"notes": ["Where the asymmetry is near 1, Vzz's sign and axis say little."]}, "run_times": {"this_property": ["r²SCAN single point with electric field gradients (24 atoms, 90 k-points): 5 s on 16 vCPUs (AMD EPYC)."]}}